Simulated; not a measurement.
{"formula": "TiPdSi", "space_group": "Pnma", "property": "Seebeck coefficient against doping and temperature", "of": {"carriers": "holes"}, "method": {"name": "Boltzmann equation at a constant relaxation time, on r²SCAN's bands with spin–orbit coupling", "program": "The DFT code and BoltzTraP2 26.3.1", "known_error": "In our tests on six undoped semimetals at 300 K, it had the wrong sign in four, and missed the measured coefficients by 9 to 177 μV/K. In later tests with the DFT code on ScAs and WSi₂, whose bands overlap by over 1 eV, it had the right signs, and missed their small coefficients by up to 7 μV/K. Our only test on a doped crystal whose bands overlap by over 0.1 eV in r²SCAN was Cu₃SbSe₄, which is really a semiconductor, and there it missed measured coefficients by up to 340 μV/K."}, "notes": ["BoltzTraP2 interpolated the bands from 702 k-points that symmetry leaves distinct, and misses further points near the edges by about 5 meV.", "Each mass is that of one parabolic band with as many holes and the same conductivity or Seebeck coefficient. Those are of the holes alone, and count the undoped crystal's own among them.", "The values without an axis are for grains of all orientations side by side.", "While one sign of carrier conducts, the coefficient depends on how the relaxation time changes with energy, and not on its length. The second set of values has scattering in proportion to the density of states, which in doped crystals missed measurements by more, nearly always falling short, and sometimes had the wrong sign. Among undoped semimetals it had the measured sign in CoSi, NbP, NbAs, TaAs and ScAs, but on r²SCAN's bands not in Fe₂VAl.", "Doping only moves the Fermi level in the static crystal's bands, which is crude at 10²¹ per cm³. Phonon drag and polarons are left out, and whether the crystal can be so doped or so heated isn't calculated."], "caution": "Some of these results are doubtful; see the notes after them.", "values": {"net_doping_per_cm3": [1e+18, 1e+19, 1e+20, 1e+21], "seebeck_coefficient_microvolt_per_K": {"300 K": [36, 37, 47, 56], "600 K": [23, 24, 32, 65], "900 K": [12, 13, 17, 50]}, "seebeck_coefficient_with_scattering_by_density_of_states_microvolt_per_K": {"300 K": [-32, -32, -31, -4], "600 K": [-26, -26, -27, -23], "900 K": [-15, -15, -16, -20]}, "seebeck_coefficient_by_axis_microvolt_per_K": {"a": {"300 K": [63, 64, 73, 68], "600 K": [51, 52, 60, 82], "900 K": [32, 32, 37, 64]}, "b": {"300 K": [10, 11, 19, 41], "600 K": [2, 3, 10, 55], "900 K": [10, 10, 15, 52]}, "c": {"300 K": [47, 48, 60, 58], "600 K": [24, 25, 33, 60], "900 K": [-2, -1, 3, 33]}}, "conductivity_over_relaxation_time_1e18_per_ohm_m_s": {"300 K": [21, 22, 23, 41], "600 K": [29, 29, 29, 39], "900 K": [37, 37, 37, 42]}, "conductivity_over_relaxation_time_by_axis_1e18_per_ohm_m_s": {"a": {"300 K": [18, 18, 20, 41], "600 K": [24, 24, 25, 38], "900 K": [32, 32, 33, 39]}, "b": {"300 K": [27, 27, 27, 38], "600 K": [34, 34, 34, 40], "900 K": [42, 42, 42, 46]}, "c": {"300 K": [20, 20, 22, 44], "600 K": [28, 28, 29, 39], "900 K": [36, 36, 36, 40]}}, "undoped_seebeck_coefficient_microvolt_per_K": {"300 K": 36, "600 K": 23, "900 K": 12}, "undoped_seebeck_coefficient_with_scattering_by_density_of_states_microvolt_per_K": {"300 K": -32, "600 K": -26, "900 K": -15}, "undoped_seebeck_coefficient_by_axis_microvolt_per_K": {"a": {"300 K": 63, "600 K": 51, "900 K": 32}, "b": {"300 K": 10, "600 K": 2, "900 K": 10}, "c": {"300 K": 47, "600 K": 24, "900 K": -2}}, "undoped_conductivity_over_relaxation_time_1e18_per_ohm_m_s": {"300 K": 21, "600 K": 29, "900 K": 37}, "undoped_conductivity_over_relaxation_time_by_axis_1e18_per_ohm_m_s": {"a": {"300 K": 18, "600 K": 24, "900 K": 32}, "b": {"300 K": 27, "600 K": 34, "900 K": 42}, "c": {"300 K": 20, "600 K": 28, "900 K": 36}}, "undoped_carriers_of_each_sign_per_cm3": {"300 K": 2e+20, "600 K": 3.9e+20, "900 K": 7.3e+20}, "fermi_level_below_the_valence_band_top_eV": {"300 K": [0.09, 0.09, 0.1, 0.17], "600 K": [0.07, 0.07, 0.08, 0.15], "900 K": [0.06, 0.06, 0.07, 0.13]}, "conductivity_mass_in_electron_masses": {"300 K": [0.55, 0.55, 0.58, 0.79], "600 K": [0.84, 0.84, 0.85, 1.0], "900 K": [1.2, 1.2, 1.2, 1.3]}, "seebeck_mass_in_electron_masses": {"300 K": [2.3, 2.4, 2.5, 2.7], "600 K": [2.5, 2.5, 2.5, 2.5], "900 K": [2.4, 2.4, 2.4, 2.4]}, "highest_power_factor_over_relaxation_time_1e10_W_per_m_K2_s": {"300 K": 13, "600 K": 17, "900 K": 10}, "doping_at_that_power_factor_per_cm3": {"300 K": 9e+20, "600 K": 1e+21, "900 K": 1e+21}, "seebeck_coefficient_at_that_power_factor_microvolt_per_K": {"300 K": 59, "600 K": 65, "900 K": 50}, "overlap_of_these_bands_eV": 0.21}, "structure": {"cell": {"a": 6.335, "b": 3.767, "c": 7.388}, "sites": [["Ti", "4c", 0.0293, 0.25, 0.1763], ["Pd", "4c", 0.1453, 0.25, 0.5622], ["Si", "4c", 0.2549, 0.25, 0.8741]], "relaxed_in": "r²SCAN", "starting_structure": "a calculated one from the Materials Project"}, "ground_state": {"method": "r²SCAN", "program": "dft", "energy_above_hull_meV_per_atom": 0, "magnetic_order": "none"}, "notes_on_the_results": {"notes": ["The undoped crystal's own electrons and holes change the coefficient by 10 μV/K or more up to 10²¹ per cm³ at 300 K, up to 10²¹ at 600 K and up to 10²¹ at 900 K, and the second set's often at heavier doping and lower temperature too. Those values hang on the overlap, and on giving electrons and holes the same relaxation time. HSE06 gives these bands no gap.", "The bands have an overlap of 0.21 eV, against an overlap of 0.21 eV without spin–orbit coupling. A narrow gap or an overlap can change much with the method, and these results with it.", "Within 0.3 eV of their top, the valence bands have maxima at a point near k = (0.38, 0, 0) (2 valleys), at a point near k = (0.03, 0, 0.33) (2 valleys, 0.06 eV lower) and at a point near k = (0.32, 0.17, 0.31) (8 valleys, 0.07 eV lower). Here k is in the reciprocal axes of the conventional cell. Valleys with a barrier of under 15 meV between them count as one.", "If the real crystal has a gap, even HSE06 may leave it too narrow or closed, since the structure was relaxed without one, which can move the bonds that set it.", "The undoped values hang on the overlap, and the coefficient above all on the assumption that electrons and holes have the same relaxation time. At 300, 600 and 900 K the two sets disagree even in its sign, so the bands alone don't settle it.", "The highest power factor is sought among the dopings of 10¹⁷ to 10²¹ per cm³ that give the coefficient the carriers' own sign, and leave the Fermi level within 0.5 eV of the overlap. At 600 and 900 K it is still rising at one of those limits. At 300, 600 and 900 K its coefficient is under 100 μV/K in size, so the carriers' own conduction of heat would leave a poor thermoelectric."]}, "run_times": {"this_property": ["r²SCAN+SOC single point with band energies, 4 runs (12 atoms, 320 k-points): from 37 s (bands at 52 k-points) to 66 s (bands at 258 k-points) on 16 vCPUs (AMD EPYC), summing to 3.6 min.", "BoltzTraP2, band interpolation and Boltzmann transport (12 atoms, 16 bands, 702 irreducible k-points): 24 s on 4 vCPUs (Intel Xeon).", "BoltzTraP2, band interpolation and search for valleys (12 atoms, 16 bands, 702 irreducible k-points): 18 s on 4 vCPUs (Intel Xeon).", "Together these used 61 vCPU-minutes."]}}